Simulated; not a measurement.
{"formula": "KBaYB6O12", "space_group": "R3", "property": "effective masses", "method": {"name": "r²SCAN without spin–orbit coupling or phonons, as the bare bands' conductivity masses, averaged over each edge's carriers at 300 K", "program": "The DFT code and BoltzTraP2 26.3.1", "known_error": "We have no test on bands as narrow as its holes', whose masses depend strongly on the functional, and whose real carriers often hop as small polarons, while in our tests the electrons' masses of 12 semiconductors were 8% off HSE06's."}, "notes": ["A carrier's mass is the harmonic mean over directions.", "The distance to the next band is the least at one k-point, among the states within 0.1 eV of the edge.", "Coordinates of k are in the reciprocal axes of the conventional cell.", "The remaining notes are on the crystal's structure and ground state.", "The gap in r²SCAN is typically 20 to 30% too narrow, by our tests."], "values": {"electron_mass_mₑ": 0.58, "electron_masses_by_direction_mₑ": {"in the ab plane": 0.69, "along c": 0.44}, "electron_density_of_states_mass_mₑ": 0.58, "effective_density_of_conduction_states_at_300_K_per_cm3": 1.1e+19, "conduction_bottom_at": "Γ", "distance_to_the_next_conduction_band_eV": 0.96, "hole_mass_mₑ": 9.5, "hole_masses_by_direction_mₑ": {"in the ab plane": 6.9, "along c": 39}, "hole_density_of_states_mass_mₑ": 16, "effective_density_of_valence_states_at_300_K_per_cm3": 1.6e+21, "valence_top_at": "near k = (0.56, −0.44, 0.33)", "distance_to_the_next_valence_band_eV": 0.16}, "structure": {"cell": {"a": 7.197, "c": 17.538}, "sites": [["K", "3a", 0, 0, -0.0031], ["Ba", "3a", 0, 0, 0.4191], ["Y", "3a", 0, 0, 0.2084], ["B", "9b", 0.0445, 0.2159, 0.7957], ["B", "9b", 0.1689, 0.7205, 0.2936], ["O", "9b", 0.0139, 0.7695, 0.2931], ["O", "9b", 0.0525, 0.2122, 0.6269], ["O", "9b", 0.0799, 0.4149, 0.798], ["O", "9b", 0.1667, 0.7095, 0.4613]], "relaxed_in": "r²SCAN", "starting_structure": "a calculated one from the Materials Project"}, "ground_state": {"method": "r²SCAN", "program": "dft", "energy_above_hull_meV_per_atom": 17, "magnetic_order": "none"}, "run_times": {"this_property": ["r²SCAN single point with band energies, 5 runs (21 atoms, 50 k-points): from 15 s (bands at 40 k-points) to 41 s (bands at 277 k-points) on 16 vCPUs, summing to 2.2 min.", "r²SCAN single point with band energies, 2 runs (21 atoms, 50 k-points): 25 s (bands at 1 k-point) and 33 s (bands at 15 k-points) on 4 vCPUs (Intel Xeon).", "BoltzTraP2, band interpolation and Boltzmann transport (21 atoms, 5 bands, 383 irreducible k-points): 14 s on 4 vCPUs (Intel Xeon).", "Together these used 41 vCPU-minutes."]}}